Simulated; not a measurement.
{"formula": "Ho", "space_group": "P6_3/mmc", "property": "relaxed structure and ground state", "method": {"name": "optB88-vdW", "program": "VASP 6.6.1", "in_general": "The crystal is relaxed with density functional theory in VASP, a plane-wave PAW code, using optB88-vdW, a nonlocal van der Waals functional, with spin. DFT starts from a learned potential's guess (PET-MAD or PET-OMat) where that lies near the starting structure, and from the starting structure too where the guess goes far. A few collinear magnetic orders are tried wherever a moment survives, and the relaxation keeps the starting symmetry unless such an order lowers it. All this is at 0 K, for perfectly ordered crystals, without zero-point energy, spin–orbit coupling or a Hubbard U. VASP gives the energies, forces and stresses, and our own optimiser moves the atoms and the cell, with the stress corrected for the finite cutoff.", "caveats": ["Holding 4f in the core can leave false steps in formation energy against La and Lu, which keep it in the valence. We haven't measured them in optB88-vdW. A frozen 4f shell overstates the lanthanides' contraction. In our r²SCAN tests against measured cells, insulators' volumes were typically 2% too large with Pr or Nd and 1 to 2% too small with Dy to Tm, against 0.5% too large with Y, La or Lu.", "Our PAW files hold the 4f electrons of Ho in the core, as those of a trivalent ion, so its 4f moments and levels are left out unless a method treats that shell by name."]}, "notes": ["Ho is calculated as trivalent, with its 4f electrons held in the core, so their moment and levels are left out.", "Holding 4f in the core can leave false steps in formation energy against La and Lu, which keep it in the valence. We haven't measured them in optB88-vdW. A frozen 4f shell overstates the lanthanides' contraction. In our r²SCAN tests against measured cells, insulators' volumes were typically 2% too large with Pr or Nd and 1 to 2% too small with Dy to Tm, against 0.5% too large with Y, La or Lu."], "values": {"volume_Å3_per_atom": 30.3, "density_g_per_cm3": 9.04, "formation_energy_eV_per_atom": 0.0, "band_gap_eV": 0.0, "magnetic_order_without_4f_moments": "none"}, "structure": {"cell": {"a": 3.556, "c": 5.532}, "sites": [["Ho", "2c", "1/3", "2/3", 0.25]], "relaxed_in": "optB88-vdW", "starting_structure": "a measured one from the Crystallography Open Database", "before_relaxation": {"space_group": "P6_3/mmc", "cell": {"a": 3.577, "c": 5.616}, "sites": [["Ho", "2c", "1/3", "2/3", 0.25]]}}, "measured": ["Measured at an unlisted temperature: a = 3.577 Å and c = 5.616 Å (Spedding et al., Acta Crystallographica, 1956; COD 9010994). The relaxed volume is 2.6% smaller."], "notes_on_the_results": {"notes": ["Relaxed Ho: space group P6_3/mmc, 2 atoms in the primitive cell, 30.30 Å³ per atom, 9.04 g/cm³", "Neighbours: Ho has 12 Ho (6 at 3.44 and 6 at 3.56 Å) [anticuboctahedron].", "Formation energy: 0.000 eV per atom, from hcp Ho (space group P6_3/mmc).", "Magnetism: no moments. No lower state came from starting with parallel or opposed spins. Ho's 4f moment is left out, since its 4f electrons are held in the core.", "Band gap (optB88-vdW): none, so it is a metal. The density of states at the Fermi level, averaged over about 0.1 eV, is 1.79 per eV per atom."]}, "run_times": {"this_calculation": ["VASP, optB88-vdW single point, 7 runs (light settings): from 12 s (2 atoms, 756 k-points) to 62 s (4 atoms, 378 k-points, spin-polarised) on 16 vCPUs (AMD EPYC), summing to 3.3 min.", "The learned potential PET-OMat, finite-difference Hessian to precondition DFT's relaxation, 2 runs (2 atoms): 8 s each on 4 vCPUs (AMD EPYC).", "VASP, optB88-vdW relaxation, 2 runs (2 atoms, 4 steps): 43 s (847 k-points) and 72 s (2,250 k-points) on 16 vCPUs.", "VASP, optB88-vdW single point with band energies (2 atoms, 847 k-points, bands at 174 k-points): 24 s on 16 vCPUs (Intel Xeon).", "Together these used 91 vCPU-minutes."]}}